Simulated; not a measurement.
{"material": "amorphous Ta₁O₂.₁₄N₀.₂₄ on GaN", "family": "amorphous insulators on GaN and silicon carbide", "design": {"channel": "GaN", "host": "Ta", "guest": null, "share": 0.5, "nitrogen": 0.1}, "what": "one periodic stack of amorphous Ta₁O₂.₁₄N₀.₂₄ and GaN(0001), with two interfaces", "formula": "Ga120Ta30H18N128O72", "method": "Quenched from the melt with the learned potential PET-MAD, and partly relaxed in r²SCAN with the channel's inner planes held. The barriers use this stack's line-up, HSE06 edges for the channel, and dielectric-dependent PBE0 edges for the vibrating glass. The channel is two mirrored halves, whose backs are capped with hydrogen and face each other across a gap.", "check_against_measurements": {"summary": "Barriers for holes were compared with 18 photoemission values from three groups, mostly of simple oxides on GaN. A change of insulator within one group's values was 0.63 eV off, against 1.03 eV for predicting no change, but among the metal oxides alone it was hardly better than predicting no change. Barriers for electrons failed the same check (1.6 eV off, no better than no change), and oxynitrides, the interface's own dipole and the other properties are unchecked.", "properties": {"barrier for holes": {"bar": "missed, with an error in a change of 0.63 eV, where 0.5 was allowed and predicting no change gives 1.03", "least_change_taken_as_resolved": "0.65 eV"}}, "failed": {"barrier for electrons": "an error in a change of 1.63 eV, against a bar of 0.50 and 1.60 for predicting no change"}}, "known_limit": "Against 12 measured cases on GaN and SiC, ten of this method's conduction edges were within about 0.8 eV, as often high as low. MgO's was about 3 eV too low, and that of an oxide of Al and Ti 1.5 eV too high. So a change in the barrier for electrons between insulators was no better than predicting none.", "caveats": ["By our own rule, a cell is partly crystallised if its cations' strongest Bragg peak is over half a perfect crystal's. Glassy ones have 0.15 to 0.4 of it, and some lie between.", "The hybrid's gaps of these glasses can miss those of real films by about 2 eV either way. Silica's is 9.9 eV against a measured 8.9 (Afanas'ev and Stesmans, 2000), and MgO's barriers on GaN are 2.3 eV for holes and 0.1 for electrons, against a measured 1.2 and 2.8 (Supardan and colleagues, 2019)."], "against_photoemission": "This very pair wasn't compared. In the check's Ta₂O₅ on GaN, the insulator's conduction edge over the channel's valence edge is 0.78 eV above one group's measured value, and the barrier for holes is 0.44 eV above one group's measured value. Nitrogen moves the valence edge, and this design may miss by another amount.", "quench_ps": 13.8, "partly_crystallised": false, "strongest_bragg_peak_of_the_cations": 0.258, "barriers_ev": {"electrons": 0.831, "holes": 0.8}, "r2scan_gap_at_one_k_point_ev": 2.284, "largest_force_left_ev_angstrom": 0.075, "structure_from_learned_potential": {"lattice_angstrom": [[9.567, 5.524, 0.0], [-9.567, 5.524, 0.0], [0.0, 0.0, 47.321]], "sites_fractional": [["Ga", 0.9943, 0.4924, 0.594], ["Ga", 0.164, 0.8304, 0.5952], ["Ga", 0.9996, 0.9942, 0.593], ["Ga", 0.1625, 0.3263, 0.5929], ["Ga", 0.3319, 0.6587, 0.5941], ["Ga", 0.3318, 0.1597, 0.5961], ["Ga", 0.4954, 0.491, 0.5911], ["Ga", 0.6623, 0.822, 0.5927], ["Ga", 0.497, 0.995, 0.5925], ["Ga", 0.6631, 0.3245, 0.5899], ["Ga", 0.8262, 0.6576, 0.5916], ["Ga", 0.8303, 0.1607, 0.5905], ["N", 0.1641, 0.6625, 0.582], ["N", 0.3288, 0.9943, 0.58], ["N", 0.1667, 0.1604, 0.5795], ["N", 0.328, 0.4927, 0.5787], ["N", 0.4968, 0.8281, 0.58], ["N", 0.4951, 0.3237, 0.579], ["N", 0.6619, 0.6569, 0.5778], ["N", 0.8299, 0.9906, 0.5795], ["N", 0.6639, 0.1585, 0.578], ["N", 0.8307, 0.4932, 0.5783], ["N", 0.9962, 0.8256, 0.5803], ["N", 0.9984, 0.3301, 0.5791], ["Ga", 0.1666, 0.6665, 0.5394], ["Ga", 0.3323, 0.9999, 0.5388], ["Ga", 0.1675, 0.1661, 0.5386], ["Ga", 0.3323, 0.4992, 0.538], ["Ga", 0.4995, 0.8327, 0.5385], ["Ga", 0.4984, 0.3315, 0.538], ["Ga", 0.6661, 0.6654, 0.5374], ["Ga", 0.833, 0.9981, 0.5381], ["Ga", 0.6662, 0.1653, 0.5373], ["Ga", 0.8336, 0.4994, 0.5377], ["Ga", 0.0001, 0.8326, 0.5386], ["Ga", 0.0006, 0.3338, 0.538], ["N", 0.0, 0.5, 0.5245], ["N", 0.1667, 0.8333, 0.5245], ["N", 0.0, 0.0, 0.5245], ["N", 0.1667, 0.3333, 0.5245], ["N", 0.3333, 0.6667, 0.5245], ["N", 0.3333, 0.1667, 0.5245], ["N", 0.5, 0.5, 0.5245], ["N", 0.6667, 0.8333, 0.5245], ["N", 0.5, 0.0, 0.5245], ["N", 0.6667, 0.3333, 0.5245], ["N", 0.8333, 0.6667, 0.5245], ["N", 0.8333, 0.1667, 0.5245], ["Ga", 0.0, 0.5, 0.4832], ["Ga", 0.1667, 0.8333, 0.4832], ["Ga", 0.0, 0.0, 0.4832], ["Ga", 0.1667, 0.3333, 0.4832], ["Ga", 0.3333, 0.6667, 0.4832], ["Ga", 0.3333, 0.1667, 0.4832], ["Ga", 0.5, 0.5, 0.4832], ["Ga", 0.6667, 0.8333, 0.4832], ["Ga", 0.5, 0.0, 0.4832], ["Ga", 0.6667, 0.3333, 0.4832], ["Ga", 0.8333, 0.6667, 0.4832], ["Ga", 0.8333, 0.1667, 0.4832], ["N", 0.1667, 0.6667, 0.4696], ["N", 0.3333, 1.0, 0.4696], ["N", 0.1667, 0.1667, 0.4696], ["N", 0.3333, 0.5, 0.4696], ["N", 0.5, 0.8333, 0.4696], ["N", 0.5, 0.3333, 0.4696], ["N", 0.6667, 0.6667, 0.4696], ["N", 0.8333, 1.0, 0.4696], ["N", 0.6667, 0.1667, 0.4696], ["N", 0.8333, 0.5, 0.4696], ["N", 0.0, 0.8333, 0.4696], ["N", 1.0, 0.3333, 0.4696], ["Ga", 0.1667, 0.6667, 0.4283], ["Ga", 0.3333, 1.0, 0.4283], ["Ga", 0.1667, 0.1667, 0.4283], ["Ga", 0.3333, 0.5, 0.4283], ["Ga", 0.5, 0.8333, 0.4283], ["Ga", 0.5, 0.3333, 0.4283], ["Ga", 0.6667, 0.6667, 0.4283], ["Ga", 0.8333, 1.0, 0.4283], ["Ga", 0.6667, 0.1667, 0.4283], ["Ga", 0.8333, 0.5, 0.4283], ["Ga", 0.0, 0.8333, 0.4283], ["Ga", 1.0, 0.3333, 0.4283], ["N", 0.0, 0.5, 0.4147], ["N", 0.1667, 0.8333, 0.4147], ["N", 0.0, 0.0, 0.4147], ["N", 0.1667, 0.3333, 0.4147], ["N", 0.3333, 0.6667, 0.4147], ["N", 0.3333, 0.1667, 0.4147], ["N", 0.5, 0.5, 0.4147], ["N", 0.6667, 0.8333, 0.4147], ["N", 0.5, 0.0, 0.4147], ["N", 0.6667, 0.3333, 0.4147], ["N", 0.8333, 0.6667, 0.4147], ["N", 0.8333, 0.1667, 0.4147], ["Ga", 0.0, 0.5, 0.3734], ["Ga", 0.1667, 0.8333, 0.3734], ["Ga", 0.0, 0.0, 0.3734], ["Ga", 0.1667, 0.3333, 0.3734], ["Ga", 0.3333, 0.6667, 0.3734], ["Ga", 0.3333, 0.1667, 0.3734], ["Ga", 0.5, 0.5, 0.3734], ["Ga", 0.6667, 0.8333, 0.3734], ["Ga", 0.5, 0.0, 0.3734], ["Ga", 0.6667, 0.3333, 0.3734], ["Ga", 0.8333, 0.6667, 0.3734], ["Ga", 0.8333, 0.1667, 0.3734], ["N", 0.1667, 0.6667, 0.3599], ["N", 0.3333, 1.0, 0.3599], ["N", 0.1667, 0.1667, 0.3599], ["N", 0.3333, 0.5, 0.3599], ["N", 0.5, 0.8333, 0.3599], ["N", 0.5, 0.3333, 0.3599], ["N", 0.6667, 0.6667, 0.3599], ["N", 0.8333, 1.0, 0.3599], ["N", 0.6667, 0.1667, 0.3599], ["N", 0.8333, 0.5, 0.3599], ["N", 0.0, 0.8333, 0.3599], ["N", 1.0, 0.3333, 0.3599], ["H", 0.3333, 1.0, 0.3383], ["H", 0.1667, 0.1667, 0.3383], ["H", 0.3333, 0.5, 0.3383], ["H", 0.5, 0.8333, 0.3383], ["H", 0.6667, 0.6667, 0.3383], ["H", 0.6667, 0.1667, 0.3383], ["H", 0.8333, 0.5, 0.3383], ["H", 0.0, 0.8333, 0.3383], ["H", 1.0, 0.3333, 0.3383], ["Ga", 0.0012, 0.5008, 0.0015], ["Ga", 0.1738, 0.8387, 0.0022], ["Ga", 0.0009, 0.0006, 0.9986], ["Ga", 0.1675, 0.3302, 0.0016], ["Ga", 0.3346, 0.6643, 0.9998], ["Ga", 0.3363, 0.1686, 0.9996], ["Ga", 0.4978, 0.4957, 0.9976], ["Ga", 0.6656, 0.8369, 0.997], ["Ga", 0.5026, 0.0054, 0.0025], ["Ga", 0.6678, 0.3363, 0.9987], ["Ga", 0.8343, 0.6671, 0.0], ["Ga", 0.8344, 0.1705, 0.0016], ["N", 0.1709, 0.6686, 0.0138], ["N", 0.3349, 0.0035, 0.0152], ["N", 0.1662, 0.1634, 0.0141], ["N", 0.3353, 0.499, 0.0138], ["N", 0.5009, 0.8339, 0.0126], ["N", 0.5001, 0.335, 0.0139], ["N", 0.6648, 0.6681, 0.0106], ["N", 0.8318, 0.9988, 0.0128], ["N", 0.6701, 0.1721, 0.0143], ["N", 0.8345, 0.5017, 0.014], ["N", 0.0021, 0.8353, 0.0134], ["N", 0.0025, 0.3354, 0.014], ["Ga", 0.1677, 0.6669, 0.0551], ["Ga", 0.3333, 0.0011, 0.0556], ["Ga", 0.1667, 0.1657, 0.0548], ["Ga", 0.3344, 0.4998, 0.0547], ["Ga", 0.5005, 0.833, 0.0544], ["Ga", 0.4999, 0.3337, 0.0545], ["Ga", 0.6657, 0.6666, 0.0536], ["Ga", 0.8331, 0.9991, 0.0543], ["Ga", 0.6674, 0.1685, 0.0551], ["Ga", 0.8328, 0.4998, 0.0548], ["Ga", 0.0002, 0.834, 0.0547], ["Ga", 0.0006, 0.3337, 0.0553], ["N", 0.0, 0.5, 0.0684], ["N", 0.1667, 0.8333, 0.0684], ["N", 0.0, 0.0, 0.0684], ["N", 0.1667, 0.3333, 0.0684], ["N", 0.3333, 0.6667, 0.0684], ["N", 0.3333, 0.1667, 0.0684], ["N", 0.5, 0.5, 0.0684], ["N", 0.6667, 0.8333, 0.0684], ["N", 0.5, 0.0, 0.0684], ["N", 0.6667, 0.3333, 0.0684], ["N", 0.8333, 0.6667, 0.0684], ["N", 0.8333, 0.1667, 0.0684], ["Ga", 0.0, 0.5, 0.1098], ["Ga", 0.1667, 0.8333, 0.1098], ["Ga", 0.0, 0.0, 0.1098], ["Ga", 0.1667, 0.3333, 0.1098], ["Ga", 0.3333, 0.6667, 0.1098], ["Ga", 0.3333, 0.1667, 0.1098], ["Ga", 0.5, 0.5, 0.1098], ["Ga", 0.6667, 0.8333, 0.1098], ["Ga", 0.5, 0.0, 0.1098], ["Ga", 0.6667, 0.3333, 0.1098], ["Ga", 0.8333, 0.6667, 0.1098], ["Ga", 0.8333, 0.1667, 0.1098], ["N", 0.1667, 0.6667, 0.1233], ["N", 0.3333, 1.0, 0.1233], ["N", 0.1667, 0.1667, 0.1233], ["N", 0.3333, 0.5, 0.1233], ["N", 0.5, 0.8333, 0.1233], ["N", 0.5, 0.3333, 0.1233], ["N", 0.6667, 0.6667, 0.1233], ["N", 0.8333, 1.0, 0.1233], ["N", 0.6667, 0.1667, 0.1233], ["N", 0.8333, 0.5, 0.1233], ["N", 0.0, 0.8333, 0.1233], ["N", 1.0, 0.3333, 0.1233], ["Ga", 0.1667, 0.6667, 0.1647], ["Ga", 0.3333, 1.0, 0.1647], ["Ga", 0.1667, 0.1667, 0.1647], ["Ga", 0.3333, 0.5, 0.1647], ["Ga", 0.5, 0.8333, 0.1647], ["Ga", 0.5, 0.3333, 0.1647], ["Ga", 0.6667, 0.6667, 0.1647], ["Ga", 0.8333, 1.0, 0.1647], ["Ga", 0.6667, 0.1667, 0.1647], ["Ga", 0.8333, 0.5, 0.1647], ["Ga", 0.0, 0.8333, 0.1647], ["Ga", 1.0, 0.3333, 0.1647], ["N", 0.0, 0.5, 0.1782], ["N", 0.1667, 0.8333, 0.1782], ["N", 0.0, 0.0, 0.1782], ["N", 0.1667, 0.3333, 0.1782], ["N", 0.3333, 0.6667, 0.1782], ["N", 0.3333, 0.1667, 0.1782], ["N", 0.5, 0.5, 0.1782], ["N", 0.6667, 0.8333, 0.1782], ["N", 0.5, 0.0, 0.1782], ["N", 0.6667, 0.3333, 0.1782], ["N", 0.8333, 0.6667, 0.1782], ["N", 0.8333, 0.1667, 0.1782], ["Ga", 0.0, 0.5, 0.2195], ["Ga", 0.1667, 0.8333, 0.2195], ["Ga", 0.0, 0.0, 0.2195], ["Ga", 0.1667, 0.3333, 0.2195], ["Ga", 0.3333, 0.6667, 0.2195], ["Ga", 0.3333, 0.1667, 0.2195], ["Ga", 0.5, 0.5, 0.2195], ["Ga", 0.6667, 0.8333, 0.2195], ["Ga", 0.5, 0.0, 0.2195], ["Ga", 0.6667, 0.3333, 0.2195], ["Ga", 0.8333, 0.6667, 0.2195], ["Ga", 0.8333, 0.1667, 0.2195], ["N", 0.1667, 0.6667, 0.2331], ["N", 0.3333, 1.0, 0.2331], ["N", 0.1667, 0.1667, 0.2331], ["N", 0.3333, 0.5, 0.2331], ["N", 0.5, 0.8333, 0.2331], ["N", 0.5, 0.3333, 0.2331], ["N", 0.6667, 0.6667, 0.2331], ["N", 0.8333, 1.0, 0.2331], ["N", 0.6667, 0.1667, 0.2331], ["N", 0.8333, 0.5, 0.2331], ["N", 0.0, 0.8333, 0.2331], ["N", 1.0, 0.3333, 0.2331], ["H", 0.3333, 1.0, 0.2546], ["H", 0.1667, 0.1667, 0.2546], ["H", 0.3333, 0.5, 0.2546], ["H", 0.5, 0.8333, 0.2546], ["H", 0.6667, 0.6667, 0.2546], ["H", 0.6667, 0.1667, 0.2546], ["H", 0.8333, 0.5, 0.2546], ["H", 0.0, 0.8333, 0.2546], ["H", 1.0, 0.3333, 0.2546], ["O", 0.7157, 0.205, 0.8061], ["Ta", 0.0712, 0.3945, 0.7769], ["N", 0.7204, 0.9936, 0.9075], ["N", 0.8576, 0.6454, 0.8567], ["O", 0.2811, 0.7982, 0.7554], ["O", 0.8024, 0.6787, 0.7281], ["Ta", 0.6721, 0.0225, 0.7935], ["O", 0.6664, 0.9753, 0.8322], ["O", 0.8385, 0.1756, 0.9622], ["O", 0.2215, 0.1623, 0.7817], ["Ta", 0.173, 0.136, 0.9356], ["O", 0.6615, 0.3101, 0.6293], ["N", 0.1493, 0.2964, 0.6329], ["Ta", 0.6923, 0.4926, 0.7107], ["O", 0.2301, 0.6691, 0.8687], ["O", 0.0136, 0.166, 0.9135], ["O", 0.2381, 0.5596, 0.7758], ["O", 0.5379, 0.8154, 0.8749], ["O", 0.6148, 0.3636, 0.6768], ["Ta", 0.7185, 0.2944, 0.7706], ["O", 0.0323, 0.2889, 0.7443], ["O", 0.6385, 0.7605, 0.6291], ["Ta", 0.6855, 0.6122, 0.8803], ["Ta", 0.6387, 0.9541, 0.6922], ["Ta", 0.078, 0.1884, 0.7155], ["O", 0.8465, 0.156, 0.6292], ["O", 0.9765, 0.4358, 0.8705], ["Ta", 0.9678, 0.8369, 0.8394], ["O", 0.8683, 0.6867, 0.9613], ["N", 0.3304, 0.1593, 0.9594], ["O", 0.9948, 0.2392, 0.6865], ["O", 0.8593, 0.0436, 0.7897], ["O", 0.8084, 0.9734, 0.6732], ["Ta", 0.3779, 0.634, 0.8622], ["O", 0.6487, 0.1231, 0.6791], ["O", 0.2261, 0.4237, 0.8636], ["O", 0.9058, 0.1612, 0.8642], ["O", 0.3746, 0.4683, 0.6776], ["Ta", 0.7504, 0.9801, 0.8669], ["O", 0.4195, 0.8697, 0.9207], ["O", 0.6231, 0.454, 0.9025], ["O", 0.8002, 0.6188, 0.63], ["O", 0.1208, 0.8171, 0.8476], ["O", 0.4663, 0.465, 0.6299], ["Ta", 0.8564, 0.0514, 0.9401], ["Ta", 0.5161, 0.3371, 0.9358], ["O", 0.9826, 0.8655, 0.6794], ["Ta", 0.0345, 0.6354, 0.8702], ["O", 0.1773, 0.3207, 0.9628], ["Ta", 0.9691, 0.1348, 0.6512], ["Ta", 0.0439, 0.0833, 0.801], ["O", 0.1315, 0.4372, 0.9165], ["O", 0.4848, 0.1636, 0.9151], ["O", 0.8235, 0.8621, 0.8603], ["O", 0.165, 0.8595, 0.6345], ["Ta", 0.3049, 0.3132, 0.6528], ["O", 0.1859, 0.8367, 0.9613], ["Ta", 0.5551, 0.8124, 0.9191], ["Ta", 0.3689, 0.0067, 0.9359], ["N", 0.6462, 0.3561, 0.9606], ["Ta", 0.3814, 0.25, 0.7545], ["O", 0.1677, 0.1494, 0.6792], ["Ta", 0.8053, 0.481, 0.6503], ["Ta", 0.5207, 0.1603, 0.6567], ["O", 0.5341, 0.5804, 0.8584], ["Ta", 0.319, 0.9132, 0.7238], ["O", 0.6699, 0.8707, 0.9563], ["O", 0.5007, 0.0254, 0.6308], ["O", 0.9807, 0.0053, 0.7247], ["O", 0.6857, 0.1259, 0.7561], ["N", 0.3469, 0.1667, 0.6375], ["O", 0.9532, 0.4767, 0.6325], ["O", 0.0811, 0.2809, 0.8045], ["O", 0.1797, 0.832, 0.6963], ["O", 0.0108, 0.5257, 0.9626], ["O", 0.4683, 0.4736, 0.9574], ["Ta", 0.0589, 0.3315, 0.8832], ["O", 0.6685, 0.6608, 0.6832], ["O", 0.9193, 0.4233, 0.7797], ["O", 0.0108, 0.0053, 0.6324], ["O", 0.3688, 0.0559, 0.6837], ["O", 0.7074, 0.8844, 0.721], ["N", 0.995, 0.0149, 0.9583], ["O", 0.259, 0.2819, 0.7309], ["O", 0.7501, 0.3977, 0.7353], ["Ta", 0.8207, 0.8175, 0.7025], ["N", 0.0159, 0.6734, 0.9067], ["O", 0.4077, 0.6137, 0.907], ["O", 0.4903, 0.9344, 0.7179], ["O", 0.8624, 0.5501, 0.6866], ["O", 0.4864, 0.0245, 0.9651], ["O", 0.5446, 0.2892, 0.7772], ["O", 0.3833, 0.6822, 0.8233], ["O", 0.3533, 0.6371, 0.6319], ["O", 0.6851, 0.7293, 0.9082], ["O", 0.0656, 0.0537, 0.8384], ["Ta", 0.0187, 0.6803, 0.9463], ["O", 0.5666, 0.8191, 0.7753], ["O", 0.3054, 0.3161, 0.9171], ["Ta", 0.3891, 0.765, 0.7865], ["Ta", 0.1708, 0.9598, 0.6659], ["O", 0.9686, 0.8721, 0.8006], ["O", 0.3411, 0.6321, 0.9613], ["O", 0.5062, 0.7956, 0.6748], ["O", 0.4605, 0.949, 0.7978], ["Ta", 0.4955, 0.6394, 0.6536], ["Ta", 0.2972, 0.4753, 0.938], ["O", 0.347, 0.0831, 0.7396], ["O", 0.1955, 0.0024, 0.9162], ["O", 0.5175, 0.404, 0.7312]]}, "structure_after_r2scan": {"lattice_angstrom": [[9.567, 5.524, 0.0], [-9.567, 5.524, 0.0], [0.0, 0.0, 47.321]], "sites_fractional": [["Ga", 0.9971, 0.4962, 0.5939], ["Ga", 0.167, 0.8348, 0.5949], ["Ga", 0.0026, 0.9986, 0.5935], ["Ga", 0.1663, 0.331, 0.5931], ["Ga", 0.3349, 0.6635, 0.5939], ["Ga", 0.3343, 0.1644, 0.5961], ["Ga", 0.4984, 0.4953, 0.5911], ["Ga", 0.6649, 0.8268, 0.5919], ["Ga", 0.4998, 0.9995, 0.5925], ["Ga", 0.6661, 0.3292, 0.5898], ["Ga", 0.8293, 0.6623, 0.5919], ["Ga", 0.8338, 0.1647, 0.5903], ["N", 0.1664, 0.6663, 0.5819], ["N", 0.3319, 0.9987, 0.58], ["N", 0.169, 0.1642, 0.5796], ["N", 0.3313, 0.4971, 0.5788], ["N", 0.4992, 0.8328, 0.5797], ["N", 0.4978, 0.3278, 0.579], ["N", 0.6648, 0.6607, 0.5779], ["N", 0.8337, 0.9951, 0.5795], ["N", 0.6672, 0.163, 0.5782], ["N", 0.8335, 0.4976, 0.5784], ["N", 0.9989, 0.8302, 0.5804], ["N", 0.0016, 0.334, 0.5791], ["Ga", 0.1668, 0.667, 0.5393], ["Ga", 0.3328, 0.0005, 0.5387], ["Ga", 0.1678, 0.1666, 0.5386], ["Ga", 0.3326, 0.4996, 0.538], ["Ga", 0.4996, 0.8333, 0.5384], ["Ga", 0.4985, 0.3319, 0.538], ["Ga", 0.6665, 0.6656, 0.5374], ["Ga", 0.8338, 0.9988, 0.5381], ["Ga", 0.6664, 0.1658, 0.5373], ["Ga", 0.8339, 0.5001, 0.5377], ["Ga", 0.0003, 0.8333, 0.5386], ["Ga", 0.0012, 0.3344, 0.538], ["N", 0.0, 0.5, 0.5245], ["N", 0.1667, 0.8333, 0.5245], ["N", 0.0, 0.0, 0.5245], ["N", 0.1667, 0.3333, 0.5245], ["N", 0.3333, 0.6667, 0.5245], ["N", 0.3333, 0.1667, 0.5245], ["N", 0.5, 0.5, 0.5245], ["N", 0.6667, 0.8333, 0.5245], ["N", 0.5, 0.0, 0.5245], ["N", 0.6667, 0.3333, 0.5245], ["N", 0.8333, 0.6667, 0.5245], ["N", 0.8333, 0.1667, 0.5245], ["Ga", 0.0, 0.5, 0.4832], ["Ga", 0.1667, 0.8333, 0.4832], ["Ga", 0.0, 0.0, 0.4832], ["Ga", 0.1667, 0.3333, 0.4832], ["Ga", 0.3333, 0.6667, 0.4832], ["Ga", 0.3333, 0.1667, 0.4832], ["Ga", 0.5, 0.5, 0.4832], ["Ga", 0.6667, 0.8333, 0.4832], ["Ga", 0.5, 0.0, 0.4832], ["Ga", 0.6667, 0.3333, 0.4832], ["Ga", 0.8333, 0.6667, 0.4832], ["Ga", 0.8333, 0.1667, 0.4832], ["N", 0.1667, 0.6667, 0.4696], ["N", 0.3333, 1.0, 0.4696], ["N", 0.1667, 0.1667, 0.4696], ["N", 0.3333, 0.5, 0.4696], ["N", 0.5, 0.8333, 0.4696], ["N", 0.5, 0.3333, 0.4696], ["N", 0.6667, 0.6667, 0.4696], ["N", 0.8333, 1.0, 0.4696], ["N", 0.6667, 0.1667, 0.4696], ["N", 0.8333, 0.5, 0.4696], ["N", 0.0, 0.8333, 0.4696], ["N", 1.0, 0.3333, 0.4696], ["Ga", 0.1667, 0.6667, 0.4283], ["Ga", 0.3333, 1.0, 0.4283], ["Ga", 0.1667, 0.1667, 0.4283], ["Ga", 0.3333, 0.5, 0.4283], ["Ga", 0.5, 0.8333, 0.4283], ["Ga", 0.5, 0.3333, 0.4283], ["Ga", 0.6667, 0.6667, 0.4283], ["Ga", 0.8333, 1.0, 0.4283], ["Ga", 0.6667, 0.1667, 0.4283], ["Ga", 0.8333, 0.5, 0.4283], ["Ga", 0.0, 0.8333, 0.4283], ["Ga", 1.0, 0.3333, 0.4283], ["N", 0.0, 0.5, 0.4147], ["N", 0.1667, 0.8333, 0.4147], ["N", 0.0, 0.0, 0.4147], ["N", 0.1667, 0.3333, 0.4147], ["N", 0.3333, 0.6667, 0.4147], ["N", 0.3333, 0.1667, 0.4147], ["N", 0.5, 0.5, 0.4147], ["N", 0.6667, 0.8333, 0.4147], ["N", 0.5, 0.0, 0.4147], ["N", 0.6667, 0.3333, 0.4147], ["N", 0.8333, 0.6667, 0.4147], ["N", 0.8333, 0.1667, 0.4147], ["Ga", 0.0, 0.5, 0.3734], ["Ga", 0.1667, 0.8333, 0.3734], ["Ga", 0.0, 0.0, 0.3734], ["Ga", 0.1667, 0.3333, 0.3734], ["Ga", 0.3333, 0.6667, 0.3734], ["Ga", 0.3333, 0.1667, 0.3734], ["Ga", 0.5, 0.5, 0.3734], ["Ga", 0.6667, 0.8333, 0.3734], ["Ga", 0.5, 0.0, 0.3734], ["Ga", 0.6667, 0.3333, 0.3734], ["Ga", 0.8333, 0.6667, 0.3734], ["Ga", 0.8333, 0.1667, 0.3734], ["N", 0.1667, 0.6667, 0.3599], ["N", 0.3333, 1.0, 0.3599], ["N", 0.1667, 0.1667, 0.3599], ["N", 0.3333, 0.5, 0.3599], ["N", 0.5, 0.8333, 0.3599], ["N", 0.5, 0.3333, 0.3599], ["N", 0.6667, 0.6667, 0.3599], ["N", 0.8333, 1.0, 0.3599], ["N", 0.6667, 0.1667, 0.3599], ["N", 0.8333, 0.5, 0.3599], ["N", 0.0, 0.8333, 0.3599], ["N", 1.0, 0.3333, 0.3599], ["H", 0.3333, 1.0, 0.3383], ["H", 0.1667, 0.1667, 0.3383], ["H", 0.3333, 0.5, 0.3383], ["H", 0.5, 0.8333, 0.3383], ["H", 0.6667, 0.6667, 0.3383], ["H", 0.6667, 0.1667, 0.3383], ["H", 0.8333, 0.5, 0.3383], ["H", 0.0, 0.8333, 0.3383], ["H", 1.0, 0.3333, 0.3383], ["Ga", 0.0007, 0.5024, 0.0016], ["Ga", 0.1732, 0.8403, 0.0024], ["Ga", 0.0001, 0.0024, 0.9987], ["Ga", 0.1669, 0.332, 0.0014], ["Ga", 0.3345, 0.6659, 0.9998], ["Ga", 0.3353, 0.1702, 0.9996], ["Ga", 0.4968, 0.4974, 0.9975], ["Ga", 0.6652, 0.8391, 0.9973], ["Ga", 0.501, 0.0069, 0.0022], ["Ga", 0.667, 0.3379, 0.9984], ["Ga", 0.8334, 0.6685, 0.0004], ["Ga", 0.8336, 0.1721, 0.0018], ["N", 0.1708, 0.6702, 0.0138], ["N", 0.334, 0.0052, 0.0152], ["N", 0.1657, 0.1654, 0.014], ["N", 0.3347, 0.5004, 0.0138], ["N", 0.5002, 0.8358, 0.0126], ["N", 0.4997, 0.3368, 0.0137], ["N", 0.664, 0.6697, 0.0106], ["N", 0.8314, 0.0007, 0.0129], ["N", 0.669, 0.1733, 0.0141], ["N", 0.8339, 0.5029, 0.014], ["N", 0.0017, 0.8369, 0.0134], ["N", 0.0022, 0.3369, 0.014], ["Ga", 0.1677, 0.6672, 0.055], ["Ga", 0.3333, 0.0013, 0.0557], ["Ga", 0.1667, 0.1659, 0.0547], ["Ga", 0.3342, 0.4999, 0.0547], ["Ga", 0.5003, 0.8334, 0.0544], ["Ga", 0.4998, 0.3339, 0.0544], ["Ga", 0.6654, 0.6667, 0.0536], ["Ga", 0.833, 0.9994, 0.0544], ["Ga", 0.6671, 0.1686, 0.055], ["Ga", 0.8326, 0.4998, 0.0548], ["Ga", 0.0001, 0.8343, 0.0547], ["Ga", 0.0007, 0.3339, 0.0552], ["N", 0.0, 0.5, 0.0684], ["N", 0.1667, 0.8333, 0.0684], ["N", 0.0, 0.0, 0.0684], ["N", 0.1667, 0.3333, 0.0684], ["N", 0.3333, 0.6667, 0.0684], ["N", 0.3333, 0.1667, 0.0684], ["N", 0.5, 0.5, 0.0684], ["N", 0.6667, 0.8333, 0.0684], ["N", 0.5, 0.0, 0.0684], ["N", 0.6667, 0.3333, 0.0684], ["N", 0.8333, 0.6667, 0.0684], ["N", 0.8333, 0.1667, 0.0684], ["Ga", 0.0, 0.5, 0.1098], ["Ga", 0.1667, 0.8333, 0.1098], ["Ga", 0.0, 0.0, 0.1098], ["Ga", 0.1667, 0.3333, 0.1098], ["Ga", 0.3333, 0.6667, 0.1098], ["Ga", 0.3333, 0.1667, 0.1098], ["Ga", 0.5, 0.5, 0.1098], ["Ga", 0.6667, 0.8333, 0.1098], ["Ga", 0.5, 0.0, 0.1098], ["Ga", 0.6667, 0.3333, 0.1098], ["Ga", 0.8333, 0.6667, 0.1098], ["Ga", 0.8333, 0.1667, 0.1098], ["N", 0.1667, 0.6667, 0.1233], ["N", 0.3333, 1.0, 0.1233], ["N", 0.1667, 0.1667, 0.1233], ["N", 0.3333, 0.5, 0.1233], ["N", 0.5, 0.8333, 0.1233], ["N", 0.5, 0.3333, 0.1233], ["N", 0.6667, 0.6667, 0.1233], ["N", 0.8333, 1.0, 0.1233], ["N", 0.6667, 0.1667, 0.1233], ["N", 0.8333, 0.5, 0.1233], ["N", 0.0, 0.8333, 0.1233], ["N", 1.0, 0.3333, 0.1233], ["Ga", 0.1667, 0.6667, 0.1647], ["Ga", 0.3333, 1.0, 0.1647], ["Ga", 0.1667, 0.1667, 0.1647], ["Ga", 0.3333, 0.5, 0.1647], ["Ga", 0.5, 0.8333, 0.1647], ["Ga", 0.5, 0.3333, 0.1647], ["Ga", 0.6667, 0.6667, 0.1647], ["Ga", 0.8333, 1.0, 0.1647], ["Ga", 0.6667, 0.1667, 0.1647], ["Ga", 0.8333, 0.5, 0.1647], ["Ga", 0.0, 0.8333, 0.1647], ["Ga", 1.0, 0.3333, 0.1647], ["N", 0.0, 0.5, 0.1782], ["N", 0.1667, 0.8333, 0.1782], ["N", 0.0, 0.0, 0.1782], ["N", 0.1667, 0.3333, 0.1782], ["N", 0.3333, 0.6667, 0.1782], ["N", 0.3333, 0.1667, 0.1782], ["N", 0.5, 0.5, 0.1782], ["N", 0.6667, 0.8333, 0.1782], ["N", 0.5, 0.0, 0.1782], ["N", 0.6667, 0.3333, 0.1782], ["N", 0.8333, 0.6667, 0.1782], ["N", 0.8333, 0.1667, 0.1782], ["Ga", 0.0, 0.5, 0.2195], ["Ga", 0.1667, 0.8333, 0.2195], ["Ga", 0.0, 0.0, 0.2195], ["Ga", 0.1667, 0.3333, 0.2195], ["Ga", 0.3333, 0.6667, 0.2195], ["Ga", 0.3333, 0.1667, 0.2195], ["Ga", 0.5, 0.5, 0.2195], ["Ga", 0.6667, 0.8333, 0.2195], ["Ga", 0.5, 0.0, 0.2195], ["Ga", 0.6667, 0.3333, 0.2195], ["Ga", 0.8333, 0.6667, 0.2195], ["Ga", 0.8333, 0.1667, 0.2195], ["N", 0.1667, 0.6667, 0.2331], ["N", 0.3333, 1.0, 0.2331], ["N", 0.1667, 0.1667, 0.2331], ["N", 0.3333, 0.5, 0.2331], ["N", 0.5, 0.8333, 0.2331], ["N", 0.5, 0.3333, 0.2331], ["N", 0.6667, 0.6667, 0.2331], ["N", 0.8333, 1.0, 0.2331], ["N", 0.6667, 0.1667, 0.2331], ["N", 0.8333, 0.5, 0.2331], ["N", 0.0, 0.8333, 0.2331], ["N", 1.0, 0.3333, 0.2331], ["H", 0.3333, 1.0, 0.2546], ["H", 0.1667, 0.1667, 0.2546], ["H", 0.3333, 0.5, 0.2546], ["H", 0.5, 0.8333, 0.2546], ["H", 0.6667, 0.6667, 0.2546], ["H", 0.6667, 0.1667, 0.2546], ["H", 0.8333, 0.5, 0.2546], ["H", 0.0, 0.8333, 0.2546], ["H", 1.0, 0.3333, 0.2546], ["O", 0.7114, 0.1956, 0.8082], ["Ta", 0.0669, 0.3995, 0.7777], ["N", 0.7149, 0.9969, 0.9082], ["N", 0.859, 0.6554, 0.8564], ["O", 0.289, 0.8074, 0.7537], ["O", 0.7995, 0.6804, 0.7266], ["Ta", 0.6749, 0.0158, 0.793], ["O", 0.6719, 0.9593, 0.8308], ["O", 0.8385, 0.1802, 0.9625], ["O", 0.2277, 0.1711, 0.783], ["Ta", 0.1719, 0.1416, 0.9359], ["O", 0.6655, 0.3218, 0.6293], ["N", 0.1589, 0.31, 0.6333], ["Ta", 0.7085, 0.4902, 0.7131], ["O", 0.23, 0.6789, 0.8681], ["O", 0.0111, 0.1694, 0.9135], ["O", 0.2304, 0.5672, 0.7772], ["O", 0.5352, 0.8237, 0.8755], ["O", 0.6257, 0.3729, 0.6775], ["Ta", 0.7156, 0.2919, 0.7746], ["O", 0.0299, 0.2982, 0.7445], ["O", 0.6451, 0.7748, 0.6287], ["Ta", 0.685, 0.6206, 0.8809], ["Ta", 0.6449, 0.9658, 0.6922], ["Ta", 0.0854, 0.2044, 0.7161], ["O", 0.8558, 0.1672, 0.629], ["O", 0.9764, 0.446, 0.8704], ["Ta", 0.9717, 0.8517, 0.8414], ["O", 0.8674, 0.6887, 0.9617], ["N", 0.3298, 0.1655, 0.9595], ["O", 0.0035, 0.2535, 0.6864], ["O", 0.8636, 0.0472, 0.7882], ["O", 0.8176, 0.9885, 0.6735], ["Ta", 0.3765, 0.643, 0.8616], ["O", 0.659, 0.1371, 0.6784], ["O", 0.2233, 0.4326, 0.8634], ["O", 0.8954, 0.1691, 0.8652], ["O", 0.384, 0.4841, 0.6777], ["Ta", 0.7484, 0.9848, 0.8677], ["O", 0.4131, 0.8722, 0.9209], ["O", 0.624, 0.4612, 0.9025], ["O", 0.8105, 0.631, 0.6307], ["O", 0.124, 0.8371, 0.8516], ["O", 0.474, 0.4761, 0.6301], ["Ta", 0.8562, 0.0573, 0.94], ["Ta", 0.5178, 0.3426, 0.9356], ["O", 0.9919, 0.8805, 0.68], ["Ta", 0.0335, 0.6455, 0.8707], ["O", 0.1766, 0.325, 0.9625], ["Ta", 0.9774, 0.148, 0.6515], ["Ta", 0.0484, 0.0914, 0.8012], ["O", 0.1285, 0.4413, 0.9165], ["O", 0.4847, 0.1691, 0.9154], ["O", 0.8304, 0.8723, 0.8651], ["O", 0.1711, 0.8701, 0.634], ["Ta", 0.3138, 0.3267, 0.6533], ["O", 0.1849, 0.8417, 0.9617], ["Ta", 0.5513, 0.8159, 0.9199], ["Ta", 0.3667, 0.0104, 0.9354], ["N", 0.6462, 0.3599, 0.9604], ["Ta", 0.3848, 0.2568, 0.7552], ["O", 0.1778, 0.1654, 0.6799], ["Ta", 0.8125, 0.4904, 0.6504], ["Ta", 0.5299, 0.1712, 0.6566], ["O", 0.5341, 0.5888, 0.8591], ["Ta", 0.3243, 0.9245, 0.7223], ["O", 0.6688, 0.8758, 0.9567], ["O", 0.5068, 0.0359, 0.6307], ["O", 0.9866, 0.0217, 0.7247], ["O", 0.6858, 0.1289, 0.7576], ["N", 0.3498, 0.1755, 0.6375], ["O", 0.958, 0.4831, 0.6324], ["O", 0.08, 0.2867, 0.8049], ["O", 0.1879, 0.844, 0.6945], ["O", 0.0128, 0.5299, 0.9628], ["O", 0.4675, 0.4768, 0.9574], ["Ta", 0.0561, 0.3398, 0.8829], ["O", 0.6782, 0.6898, 0.6799], ["O", 0.9141, 0.4243, 0.7841], ["O", 0.0211, 0.0178, 0.6331], ["O", 0.3762, 0.0699, 0.6833], ["O", 0.7114, 0.8929, 0.7208], ["N", 0.9943, 0.02, 0.9584], ["O", 0.2648, 0.2983, 0.733], ["O", 0.7633, 0.3996, 0.7381], ["Ta", 0.8245, 0.8277, 0.7013], ["N", 0.0141, 0.6778, 0.9074], ["O", 0.4027, 0.6193, 0.9069], ["O", 0.5011, 0.9564, 0.7176], ["O", 0.8724, 0.5544, 0.6871], ["O", 0.4834, 0.0285, 0.9651], ["O", 0.5445, 0.2931, 0.7791], ["O", 0.3857, 0.6869, 0.8228], ["O", 0.3589, 0.6492, 0.6318], ["O", 0.6762, 0.73, 0.9095], ["O", 0.0614, 0.0674, 0.8393], ["Ta", 0.0185, 0.684, 0.947], ["O", 0.5669, 0.8208, 0.7744], ["O", 0.3048, 0.3216, 0.9169], ["Ta", 0.3887, 0.7694, 0.7855], ["Ta", 0.1786, 0.9745, 0.6647], ["O", 0.9781, 0.8836, 0.8021], ["O", 0.3427, 0.6358, 0.9612], ["O", 0.5103, 0.8098, 0.6747], ["O", 0.4612, 0.9485, 0.7988], ["Ta", 0.5033, 0.6542, 0.6533], ["Ta", 0.2962, 0.4795, 0.9374], ["O", 0.3433, 0.0886, 0.7398], ["O", 0.1943, 0.0072, 0.9166], ["O", 0.5269, 0.402, 0.7312]]}, "definitions": "The barrier for holes is the channel's valence edge less the insulator's, and that for electrons is the insulator's conduction edge less the channel's. By our own rule, the glass's valence edge passes over one filled level for every 20 anions, which in oxides usually puts it 0.2 to 0.7 eV under the highest, and with nitrogen can put it further. Its conduction edge passes over up to as many empty levels that are spread over fewer than ten atoms.", "run_times": ["r²SCAN and HSE06 on the channel's crystal (4 atoms): 11 s on 16 vCPUs (Intel Xeon).", "melt, quench and vibrations of the glass with PET-MAD, 6 runs (98 atoms): 808 to 2,066 s each on 4 vCPUs (AMD EPYC, Intel Xeon).", "r²SCAN relaxation of the glass in the DFT code, 6 runs (98 atoms): 106 to 384 s each on 16 vCPUs (AMD EPYC).", "levels of the glass in the DFT code, once with HSE06 and twice with dielectric-dependent PBE0, 6 runs (98 atoms): 179 to 394 s each on 16 vCPUs (AMD EPYC).", "melt and quench of the insulator on the channel with PET-MAD, 10 runs (278 atoms): 746 to 6,553 s each on 16 vCPUs (AMD EPYC, Intel Xeon).", "r²SCAN relaxation of the stack in the DFT code, 10 runs (368 atoms): 417 to 1,246 s each on 16 vCPUs (AMD EPYC, Intel Xeon)."]}